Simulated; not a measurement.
{"formula": "Ba2GeS4", "space_group": "Ama2", "property": "electric field gradients and quadrupole couplings", "method": {"name": "r²SCAN+rVV10", "program": "dft", "known_error": "In our tests on 74 crystals, 83 quadrupole couplings of various elements lay typically 10% from the measured ones, and within 25% four times in five, though small ones can be far off."}, "notes": ["The gradients are for atoms at rest. Vzz is the tensor's principal value of largest size. A coupling is the size of eQVzz/h, for the isotope's tabulated quadrupole moment Q (Stone, IAEA, INDC(NDS)-0833, 2021). A site's number counts its element's sites in the structure's order.", "The remaining notes are on the crystal's structure and ground state.", "The gap in r²SCAN+rVV10 is typically 20 to 30% too narrow, by our tests."], "values": {"sites": {"Ba1": {"Vzz_1e21_V_per_m2": -13.8, "asymmetry": 0.18, "isotope": "137Ba", "quadrupole_coupling_size_MHz": 78.9, "highest_NQR_line_MHz": 39.7}, "Ba2": {"Vzz_1e21_V_per_m2": -13.0, "asymmetry": 0.01, "isotope": "137Ba", "quadrupole_coupling_size_MHz": 73.9, "highest_NQR_line_MHz": 37.0}, "Ge": {"Vzz_1e21_V_per_m2": 1.66, "asymmetry": 0.67, "isotope": "73Ge", "quadrupole_coupling_size_MHz": 7.84, "highest_NQR_line_MHz": 1.26}, "S1": {"Vzz_1e21_V_per_m2": 14.3, "asymmetry": 0.06, "Vzz_axis": "towards a neighbouring Ge", "isotope": "33S", "quadrupole_coupling_size_MHz": 24.1, "highest_NQR_line_MHz": 12.0}, "S2": {"Vzz_1e21_V_per_m2": 13.4, "asymmetry": 0.13, "Vzz_axis": "towards a neighbouring Ge", "isotope": "33S", "quadrupole_coupling_size_MHz": 22.6, "highest_NQR_line_MHz": 11.3}, "S3": {"Vzz_1e21_V_per_m2": 14.5, "asymmetry": 0.06, "Vzz_axis": "towards a neighbouring Ge", "isotope": "33S", "quadrupole_coupling_size_MHz": 24.4, "highest_NQR_line_MHz": 12.2}}}, "structure": {"cell": {"a": 10.172, "b": 10.58, "c": 7.438}, "sites": [["Ba", "4a", 0, 0, 0], ["Ba", "4b", 0.25, 0.1827, 0.4504], ["Ge", "4b", 0.25, 0.2799, 0.966], ["S", "4b", 0.25, 0.0922, 0.8302], ["S", "4b", 0.25, 0.4219, 0.7437], ["S", "8c", 0.0694, 0.2905, 0.1342]], "relaxed_in": "r²SCAN+rVV10", "starting_structure": "a calculated one from the Open Quantum Materials Database"}, "ground_state": {"method": "r²SCAN+rVV10", "program": "dft", "energy_above_hull_meV_per_atom": 50, "magnetic_order": "none"}, "notes_on_the_results": {"notes": ["By Löwdin's projections, S1's p orbital along the axis of Vzz holds 1.33 electrons, and the two across it 1.68 each on average; S2's p orbital along the axis of Vzz holds 1.32 electrons, and the two across it 1.70 each on average; S3's p orbital along the axis of Vzz holds 1.30 electrons, and the two across it 1.70 each on average. These counts move charge from anions to cations, so they compare only between sites with like neighbours, and to about 0.03 electron. In our tests such counts followed large changes of a gradient, but not always those of about 10%.", "The remaining notes are on the crystal's structure and ground state.", "The crystal lies 50 meV per atom above another structure of this formula, one built by analogy with a form of Sr₂GeS₄, in space group P2_1/m.", "Another structure of this formula, a measured one (COD 1538526) in space group Pnma, lies 35 meV per atom below the crystal."]}, "run_times": {"this_property": ["r²SCAN+rVV10 single point with electric field gradients (14 atoms, 96 k-points): 40 s on 4 vCPUs (Intel Xeon).", "r²SCAN+rVV10 single point (14 atoms, 96 k-points): 80 s on 4 vCPUs (Intel Xeon).", "Together these used 8.0 vCPU-minutes."]}}